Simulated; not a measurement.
{"formula": "BaCrO4", "space_group": "Pnma", "property": "Seebeck coefficient against doping and temperature", "of": {"carriers": "electrons"}, "method": {"name": "Boltzmann equation at a constant relaxation time, on HSE06's bands with spin–orbit coupling, as our own script fitted them to its levels and r²SCAN's", "program": "The DFT code and BoltzTraP2 26.3.1", "known_error": "In our only tests with gaps over 1 eV in r²SCAN, on three oxides and TiCoSb, whose gaps reach 2.2 eV, it fell short of all 14 measured coefficients, typically by a third. Our checks add no k-points between the lines that a note describes, so a value can occasionally be off by several times what they show, above all where many bands cross near an edge, as in a supercell."}, "notes": ["Each mass is that of one parabolic band with as many electrons and the same conductivity or Seebeck coefficient.", "The values without an axis are for grains of all orientations side by side.", "While one sign of carrier conducts, the coefficient depends on how the relaxation time changes with energy, and not on its length. The second set of values has scattering in proportion to the density of states, which in doped crystals missed measurements by more, nearly always falling short, and sometimes had the wrong sign.", "Doping only moves the Fermi level in the static crystal's bands, which is crude at 10²¹ per cm³. Phonon drag and polarons are left out, and whether the crystal can be so doped or so heated isn't calculated.", "The remaining notes are on the crystal's structure and ground state.", "In a chromate or an alkali metal's vanadate, the gap in r²SCAN can be too wide, as four were by 15 to 23% in our tests."], "caution": "Some of these results are doubtful; see the notes after them.", "values": {"net_doping_per_cm3": [1e+18, 1e+19, 1e+20, 1e+21], "seebeck_coefficient_microvolt_per_K": {"300 K": [-796, -597, -400, -209], "600 K": [-856, -657, -459, -261], "900 K": [-878, -680, -481, -282]}, "seebeck_coefficient_with_scattering_by_density_of_states_microvolt_per_K": {"300 K": [-720, -522, -327, -156], "600 K": [-828, -630, -432, -239], "900 K": [-866, -668, -470, -273]}, "seebeck_coefficient_by_axis_microvolt_per_K": {"a": {"300 K": [-778, -580, -382, -186], "600 K": [-825, -626, -428, -228], "900 K": [-849, -650, -452, -252]}, "b": {"300 K": [-825, -627, -431, -250], "600 K": [-892, -694, -496, -297], "900 K": [-904, -705, -506, -306]}, "c": {"300 K": [-794, -595, -397, -203], "600 K": [-843, -645, -446, -247], "900 K": [-870, -672, -473, -274]}}, "conductivity_over_relaxation_time_1e18_per_ohm_m_s": {"300 K": [0.0035, 0.035, 0.34, 3.2], "600 K": [0.0025, 0.025, 0.25, 2.4], "900 K": [0.002, 0.02, 0.2, 1.9]}, "conductivity_over_relaxation_time_by_axis_1e18_per_ohm_m_s": {"a": {"300 K": [0.0048, 0.048, 0.48, 4.3], "600 K": [0.0028, 0.028, 0.28, 2.6], "900 K": [0.0019, 0.019, 0.19, 1.8]}, "b": {"300 K": [0.003, 0.03, 0.3, 2.9], "600 K": [0.003, 0.03, 0.3, 3.0], "900 K": [0.0027, 0.027, 0.27, 2.7]}, "c": {"300 K": [0.0026, 0.026, 0.26, 2.4], "600 K": [0.0017, 0.017, 0.17, 1.6], "900 K": [0.0013, 0.013, 0.13, 1.2]}}, "fermi_level_above_the_conduction_band_bottom_eV": {"300 K": [-0.18, -0.12, -0.06, 0.01], "600 K": [-0.41, -0.29, -0.17, -0.05], "900 K": [-0.66, -0.48, -0.3, -0.12]}, "conductivity_mass_in_electron_masses": {"300 K": [8.1, 8.1, 8.2, 8.8], "600 K": [11, 11, 11, 12], "900 K": [14, 14, 14, 15]}, "seebeck_mass_in_electron_masses": {"300 K": [10, 10, 10, 10], "600 K": [8.3, 8.3, 8.2, 8.0], "900 K": [6.6, 6.6, 6.5, 6.3]}, "highest_power_factor_over_relaxation_time_1e10_W_per_m_K2_s": {"300 K": 14, "600 K": 16, "900 K": 15}, "doping_at_that_power_factor_per_cm3": {"300 K": 1e+21, "600 K": 1e+21, "900 K": 1e+21}, "seebeck_coefficient_at_that_power_factor_microvolt_per_K": {"300 K": -209, "600 K": -261, "900 K": -282}, "gap_of_these_bands_eV": 4.39}, "structure": {"cell": {"a": 9.104, "b": 5.534, "c": 7.335}, "sites": [["Ba", "4c", 0.1836, 0.25, 0.1558], ["Cr", "4c", 0.058, 0.25, 0.6938], ["O", "4c", 0.1824, 0.25, 0.5335], ["O", "4c", 0.3908, 0.25, 0.8858], ["O", "8d", 0.0815, 0.0092, 0.8222]], "relaxed_in": "r²SCAN", "starting_structure": "a calculated one from the Materials Project"}, "ground_state": {"method": "r²SCAN", "program": "dft", "energy_above_hull_meV_per_atom": 0, "magnetic_order": "none"}, "notes_on_the_results": {"notes": ["The electrons are so heavy that they may hop rather than move in bands, which the calculation assumes.", "The bands are r²SCAN's, corrected by a fit to HSE06's own levels at 36 k-points. Near the edges the fit misses a point that is left out of it by about 2 meV, on average.", "The bands have a gap of 4.39 eV, against a gap of 3.24 eV in r²SCAN with spin–orbit coupling.", "Within 0.3 eV of their bottom, the conduction bands have minima at Γ (one valley), at the zone-boundary point k = (0, 0.5, 0.5) (one valley, 0.04 eV higher), at the zone-boundary point k = (0, 0, 0.5) (one valley, 0.05 eV higher), at a point near k = (0, 0.12, 0) (2 valleys, 0.07 eV higher) and further off at other points. Here k is in the reciprocal axes of the conventional cell. Valleys with a barrier of under 15 meV between them count as one. Where two bands cross, the interpolation can make the crossing look like a valley.", "The sums count the calculated bands' states within 1.2 eV of the band edges, with BoltzTraP2's limit on the Fermi function's argument (fd._FD_XMAX) set to 60. For the second set, our script finds the mean squared velocity at each energy in bins of 0.005 meV, on up to eight randomly shifted k-meshes.", "BoltzTraP2 interpolated the bands from 342 k-points that symmetry leaves distinct, and misses further points near the edges by about 2 meV. The crystal's lattice planes lie up to 9.1 Å apart, so each k-point near a band edge was put on a line of 16 across the zone, at right angles to those planes. As a check, the sums were repeated with lines of half as many, and with a Fourier series that is smoother from one line to the next, each time with other random shifts. That changes the given tables of Seebeck coefficients and conductivities by 4% or less, with a coefficient's size taken as at least 86 μV/K and at most 500.", "The highest power factor is sought among the dopings of 10¹⁷ to 10²¹ per cm³ that give the coefficient the carriers' own sign, and leave the Fermi level within 0.5 eV of the gap. At 300, 600 and 900 K it is still rising at one of those limits."]}, "run_times": {"this_property": ["r²SCAN+SOC single point with band energies, 4 runs (24 atoms, 24 k-points): from 10 s (bands at 6 k-points) to 51 s (bands at 52 k-points) on 16 vCPUs (AMD EPYC), summing to 1.9 min.", "Gaussian-process model of a hybrid's correction to the bands, 3 runs: 1 to 2 s each on 4 vCPUs (AMD EPYC), summing to 5 s.", "HSE06+SOC single point with band energies, 4 runs (24 atoms, 12 k-points, light settings): from 73 s (bands at 6 k-points) to 97 s (bands at 9 k-points) on 32 vCPUs (AMD EPYC), summing to 5.8 min.", "r²SCAN+SOC single point with band energies, 4 runs (24 atoms, 24 k-points): from 65 s to 3.5 min (both of those: bands at 71 k-points) on 16 vCPUs (Intel Xeon), summing to 7.6 min.", "BoltzTraP2, band interpolation and Boltzmann transport, 3 runs (24 atoms, 24 bands): from 32 s (190 irreducible k-points) to 43 s (342 irreducible k-points) on 4 vCPUs (Intel Xeon), summing to 1.8 min.", "BoltzTraP2, band interpolation and search for valleys (24 atoms, 24 bands, 66 irreducible k-points): 5 s on 4 vCPUs (Intel Xeon).", "Together these used 5.7 vCPU-hours."]}}